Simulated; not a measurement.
{"formula": "KSbSeS", "space_group": "P-1", "property": "Mössbauer parameters", "of": {"nucleus": "121Sb"}, "method": {"name": "r²SCAN+rVV10", "program": "dft", "known_error": "In our tests its isomer shifts missed 16 measured ones by 0.5 mm/s on average, and its quadrupole couplings missed 83 measured ones of various elements, three of them Sb's, by 10% in the median."}, "notes": ["The parameters are for atoms at rest. Velocities are for the γ ray of 37.13 keV. The coupling is eQVzz, for the ground level's tabulated quadrupole moment Q of −543 mb (Stone, IAEA, INDC(NDS)-0833, 2021).", "The isomer shift is against InSb, from the density at the nucleus by a straight line that is fitted to the measured shifts of 16 sites. In our tests that line put InSb itself at +0.47 mm/s, and not at zero. How well it ranks similar crystals hasn't been tested.", "Spin–orbit coupling is left out, which can move the gradients at and beside Sb. In our tests it moved some heavy elements' by next to nothing, and Bi's in Bi₂Se₃ by over half.", "The remaining notes are on the crystal's structure and ground state.", "The gap in r²SCAN+rVV10 is typically 20 to 30% too narrow, by our tests."], "values": {"sites": {"Sb": {"isomer_shift_mm_per_s": -4.34, "quadrupole_coupling_mm_per_s": 10.11, "Vzz_1e21_V_per_m2": -23.1, "asymmetry": 0.75, "Vzz_axis": "at 49° to its shortest bond (to S)"}}}, "structure": {"cell": {"a": 6.284, "b": 6.502, "c": 7.036, "alpha": 113.87, "beta": 109.34, "gamma": 91.69}, "sites": [["K", "2i", 0.1473, 0.3618, 0.257], ["Sb", "2i", 0.4114, 0.0974, 0.7657], ["Se", "2i", 0.1994, 0.8737, 0.2813], ["S", "2i", 0.3668, 0.7281, 0.7743]], "relaxed_in": "r²SCAN+rVV10", "starting_structure": "a calculated one, made by putting other elements into a structure from the Materials Project or the Crystallography Open Database and relaxing it with the learned potential PET-OMat"}, "ground_state": {"method": "r²SCAN+rVV10", "program": "dft", "energy_above_hull_meV_per_atom": 3, "magnetic_order": "none"}, "notes_on_the_results": {"notes": ["By Löwdin's projections, Sb's valence shell holds 1.80 s and 2.53 p electrons, of which the p orbital along the axis of Vzz holds 1.00 electrons, and the two across it 0.77 each on average. These counts move charge from anions to cations, so they compare only between sites with like neighbours, and to about 0.03 electron. In our tests such counts followed large changes of a gradient, but not always those of about 10%. In a few test crystals an s electron was worth about −19 mm/s of shift, and a p electron +1."]}, "run_times": {"this_property": ["r²SCAN+rVV10 single point with electric field gradients (8 atoms, 180 k-points): 13 s on 16 vCPUs (Intel Xeon).", "r²SCAN+rVV10 single point (8 atoms, 180 k-points): 20 s on 16 vCPUs (Intel Xeon).", "Together these used 8.8 vCPU-minutes."]}}